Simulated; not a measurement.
{"formula": "C11H12O5S", "space_group": "P-1", "property": "relaxed structure and formation energy", "method": {"name": "r²SCAN+rVV10", "program": "dft", "known_error": "On molecular and organic crystals with hydrogen in our tests, none with a Hubbard U, it put 14 formation energies 0.1 eV per atom below their measured enthalpies, and made volumes 5% too small, on average. Its competing phases and elements may have used any of our builds. Put on one zero, their energies agreed within 0.13 meV per atom in nine of ten, but about one magnetic run in fifty ended in another state."}, "notes": ["The hull is built from a list of measured and predicted phases of these elements, in the same method. Most of those were relaxed by a learned potential and then loosely by DFT, which in a few left the potential's cell as it was.", "The formation energy leaves out zero-point energy, which matters with so much hydrogen.", "The cohesive energy is relative to free atoms, and not to free molecules.", "An organic compound can lie far above the hull and still keep, since its bonds change only over high barriers.", "The groups are judged by their atoms' distances, and leave out bonds to metals.", "A label such as C1 counts that element's sites, in the structure's order.", "The formation energy is relative to graphite, H₂ molecules, O₂ molecules and orthorhombic S₈.", "Our list of phases has no other structure of this formula, so none was compared.", "In a crystal of molecules, the gap in r²SCAN+rVV10 was typically 35 to 45% narrower than by G₀W₀ in our tests."], "values": {"formation_energy_eV_per_atom": -0.379, "energy_above_hull_meV_per_atom": 195, "cohesive_energy_eV_per_atom": 4.87, "band_gap_eV": 3.07, "gap_is_direct": false, "least_direct_gap_eV": 3.13, "density_g_per_cm3": 1.59, "volume_Å3_per_atom": 9.24, "magnetic_order": "none", "covalent_groups_of_non_metals_per_formula_unit": {"C11H12O5S": 1}, "dimensions_of_bonding": 0, "is_polar": false, "nearest_neighbours_Å": {"H–O": 1.01, "C–H": 1.08, "C–O": 1.22, "C–C": 1.39, "O–S": 1.45}, "neighbours": {"C1 and C2": "2 H at 1.09 to 1.10 Å (105 to 107° apart) and 2 C at 1.49 to 1.52 Å (C–C–C 112 to 114°)", "C3, C5, C10 and C11": "1 H at 1.08 Å and 2 C at 1.39 to 1.40 Å (C–C–C 119 to 120°)", "C4": "3 H at 1.09 Å and 1 S at 1.76 Å", "C6": "2 O at 1.23 and 1.32 Å (123° apart) and 1 C at 1.49 Å", "C7": "1 O at 1.22 Å and 2 C at 1.49 and 1.51 Å", "C8": "3 C (1 at 1.39, 1 at 1.40 and 1 at 1.49 Å)", "C9": "2 C at 1.39 Å (121° apart) and 1 S at 1.78 Å", "H1, H2, H3, H4, H5, H6, H7, H8, H9, H11 and H12": "1 C at 1.08 to 1.10 Å", "H10": "1 O at 1.01 Å, facing 1 O at 1.58 Å (O–H···O 176°)", "O1": "1 H at 1.01 Å and 1 C at 1.32 Å", "O2 and O4": "1 S at 1.45 Å", "O3 and O5": "1 C at 1.22 to 1.23 Å", "S": "2 O at 1.45 Å (118° apart) and 2 C at 1.76 and 1.78 Å"}, "lowest_mixture_of_other_formulas": [{"formula": "H2O", "space_group": "R-3", "share_of_atoms": 0.517, "formation_energy_eV_per_atom": -1.067, "structure_is_from": "the Materials Project"}, {"formula": "C", "share_of_atoms": 0.362}, {"formula": "CH4", "space_group": "I-43m", "share_of_atoms": 0.086, "formation_energy_eV_per_atom": -0.258, "structure_is_from": "the Materials Project"}, {"formula": "S", "share_of_atoms": 0.035}], "energy_above_that_mixture_meV_per_atom": 195}, "structure": {"cell": {"a": 5.074, "b": 10.367, "c": 10.84, "alpha": 97.56, "beta": 102.26, "gamma": 101.93}, "sites": [["C", "2i", 0.0345, 0.2025, 0.4239], ["C", "2i", 0.0449, 0.7199, 0.6816], ["C", "2i", 0.1232, 0.5051, 0.8255], ["C", "2i", 0.1292, 0.0518, 0.869], ["C", "2i", 0.1579, 0.4059, 0.8972], ["C", "2i", 0.2078, 0.883, 0.5437], ["C", "2i", 0.2121, 0.6234, 0.6452], ["C", "2i", 0.2545, 0.5199, 0.7256], ["C", "2i", 0.3284, 0.323, 0.8697], ["C", "2i", 0.4255, 0.4356, 0.6993], ["C", "2i", 0.463, 0.3366, 0.7711], ["H", "2i", -0.0083, 0.5705, 0.8467], ["H", "2i", 0.0791, 0.9317, 0.1415], ["H", "2i", 0.0514, 0.3902, 0.9724], ["H", "2i", 0.144, 0.3325, 0.296], ["H", "2i", 0.1641, 0.2697, 0.5108], ["H", "2i", 0.1588, 0.1358, 0.3927], ["H", "2i", 0.154, 0.9699, 0.9208], ["H", "2i", 0.1691, 0.786, 0.7716], ["H", "2i", 0.1825, 0.0336, 0.7771], ["H", "2i", 0.3413, 0.9501, 0.4062], ["H", "2i", 0.4041, 0.7289, 0.2488], ["H", "2i", 0.4736, 0.5527, 0.3787], ["O", "2i", 0.1746, 0.8863, 0.4206], ["O", "2i", 0.2975, 0.2315, 0.0819], ["O", "2i", 0.3124, 0.6306, 0.5526], ["O", "2i", 0.3507, 0.8228, 0.0318], ["O", "2i", 0.4146, 0.9499, 0.6264], ["S", "2i", 0.372, 0.1964, 0.9625]], "relaxed_in": "r²SCAN+rVV10", "before_relaxation": {"source": "a measured one from the Crystallography Open Database", "space_group": "P-1", "cell": {"a": 5.185, "b": 10.503, "c": 10.955, "alpha": 96.99, "beta": 101.14, "gamma": 101.79}, "sites": [["C", "2i", 0.0197, 0.2085, 0.4238], ["C", "2i", 0.0597, 0.7168, 0.6827], ["C", "2i", 0.1382, 0.5022, 0.8284], ["C", "2i", 0.1423, 0.0552, 0.8703], ["C", "2i", 0.1724, 0.4035, 0.8988], ["C", "2i", 0.2139, 0.8791, 0.5439], ["C", "2i", 0.2221, 0.6201, 0.6474], ["C", "2i", 0.2661, 0.5175, 0.7285], ["C", "2i", 0.3384, 0.3219, 0.8707], ["C", "2i", 0.4319, 0.4342, 0.701], ["C", "2i", 0.4698, 0.3365, 0.7723], ["H", "2i", 0.0271, 0.5598, 0.8482], ["H", "2i", 0.0401, 0.9294, 0.1385], ["H", "2i", 0.0824, 0.392, 0.9658], ["H", "2i", 0.1057, 0.3312, 0.2955], ["H", "2i", 0.121, 0.2731, 0.5], ["H", "2i", 0.1429, 0.1542, 0.3996], ["H", "2i", 0.1536, 0.9786, 0.9122], ["H", "2i", 0.1673, 0.7807, 0.7582], ["H", "2i", 0.1813, 0.0384, 0.7865], ["H", "2i", 0.299, 0.941, 0.41], ["H", "2i", 0.4157, 0.7198, 0.2459], ["H", "2i", 0.4805, 0.5555, 0.3669], ["O", "2i", 0.1782, 0.8893, 0.4233], ["O", "2i", 0.3055, 0.2275, 0.0786], ["O", "2i", 0.3176, 0.625, 0.5541], ["O", "2i", 0.3529, 0.8249, 0.0358], ["O", "2i", 0.4157, 0.9415, 0.6234], ["S", "2i", 0.3791, 0.1951, 0.961]]}}, "measured": ["Measured at an unlisted temperature: a = 5.185 Å, b = 10.503 Å, c = 10.955 Å, α = 96.99°, β = 101.14° and γ = 101.79° (Acta Crystallographica E, 2002; COD 2201521). The relaxed volume is 5.1% smaller. In the measured cell, the relaxed fractional coordinates put every atom but H within 0.11 Å of its measured place, and every H within 0.25 Å. A measured place of H is often rough, above all where it was found with X-rays, which hardly see H and put it too near the atom that it is bonded to."], "notes_on_the_results": {"notes": ["DFT reaches this structure both by itself and after a learned potential has taken the relaxation's first steps. No distortion of lower symmetry was looked for, except any that an order of spins or orbitals brings, so the crystal may be unstable against one.", "Its volume ends 5% smaller than in the measured structure from which it began. The calculation leaves out thermal and zero-point expansion.", "The strongest bonds, judged by their lengths, form separate C₁₁H₁₂O₅S groups, and the shortest contact between those is H–O at 1.58 Å. Between atoms other than H it is O–O at 2.59 Å.", "No moments survive from a start with parallel spins.", "The band gap is indirect, from the zone-boundary point k = (0, 0.5, 0) to the zone-boundary point k = (0.5, 0, −0.5). The least direct gap lies at the zone-boundary point k = (0.5, 0, −0.5). Here k is in the reciprocal axes of the conventional cell."]}, "run_times": {"relaxation_and_ground_state": ["The learned potential PET-MAD, first guess at the structure, which DFT may not use (58 atoms): 40 s on 4 vCPUs (AMD EPYC).", "r²SCAN+rVV10 single point, 2 runs (58 atoms, 20 k-points, spin-polarised): 9 to 20 s each on 16 vCPUs.", "r²SCAN+rVV10 relaxation, 5 runs (58 atoms): from 12 s (20 k-points, 2 steps) to 48 s (20 k-points, 15 steps) on 16 vCPUs, summing to 2.4 min.", "r²SCAN+rVV10 single point with band energies, 2 runs (58 atoms, 20 k-points): 14 s (bands at 40 k-points) and 21 s (bands at 98 k-points) on 16 vCPUs.", "Together these used 58 vCPU-minutes."]}}